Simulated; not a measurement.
{"formula": "Ba2ScO4", "space_group": "I4/mmm", "property": "surface energy and work function", "of": {"face": "(0 0 1)", "termination": "O, with Ba at 0.23 Å beneath it as cut"}, "method": {"name": "r²SCAN on a slab", "program": "dft", "known_error": "In our r²SCAN tests on four faces of Fe and Ni, work functions were 0.25 to 1.0 eV too low, and Fe's mean surface energy matched measurement; other magnets' are untested."}, "notes": ["The slab was started in the crystal's magnetic order, and no other was tried at the face.", "The surface stress is rough: in our test on one face of a metal, it went from 0.8 to 1.9 N/m with the mesh and the thickness.", "The cut breaks 11.5 Ba–O (2.65 Å) bonds per nm², for the two new faces together.", "The slab is bare and stoichiometric. A learned potential (PET-OMat) chose its cut and starting positions, from which r²SCAN relaxed it. A reconstruction may have been missed, and no other thickness was tried.", "The remaining notes are on the crystal's structure and ground state.", "r²SCAN can give a metal moments that are too large, or that the real one lacks, and can choose the wrong order."], "caution": "The crystal's structure or ground state is in some doubt; see the notes after the results.", "structure": {"cell": {"a": 4.175, "c": 13.335}, "sites": [["Ba", "4e", 0, 0, 0.3579], ["Sc", "2a", 0, 0, 0], ["O", "4c", 0, 0.5, 0], ["O", "4e", 0, 0, 0.1591]], "relaxed_in": "r²SCAN", "starting_structure": "a calculated one from the Open Quantum Materials Database", "slab": {"atoms": 14, "thickness_A": 13.3, "surface_cell": {"a": 4.18, "b": 4.18, "gamma": 90.0}}}, "values": {"surface_energy_J_per_m2": 0.52, "work_function_eV": 4.06, "tensile_surface_stress_averaged_over_directions_N_per_m": 1.4, "outer_atoms_move_out_from_slab_middle_A": {"O": -0.02}}, "ground_state": {"method": "r²SCAN", "program": "dft", "energy_above_hull_meV_per_atom": 57, "magnetic_order": "ferromagnetic"}, "notes_on_the_results": {"notes": ["The remaining notes are on the crystal's structure and ground state.", "The crystal's carriers and moments are those of holes in its anions' p bands. A functional without exact exchange spreads such holes too far, and so can a hybrid on the same symmetric structure. A real crystal would probably trap them, on single anions or in bonds between two, and not be a magnetic metal."]}, "run_times": {"this_property": ["The learned potential PET-OMat, first guess at the structure, which DFT may not use (7 atoms): 7 s on 4 vCPUs (AMD EPYC).", "The learned potential PET-OMat, screening and relaxations of candidate slabs, 3 runs (at most 96 atoms): from 43 s (1 face) to 3.4 min (13 faces) on 16 vCPUs (AMD EPYC), summing to 5.0 min.", "r²SCAN relaxation in a fixed cell, 5 runs (spin-polarised, cell with vacuum): from 17 s (14 atoms, 81 k-points, 4 steps) to 4.9 min (56 atoms, 18 k-points, 12 steps) on 16 vCPUs (AMD EPYC), summing to 14 min.", "r²SCAN single point, 9 runs (spin-polarised): from 17 s (7 atoms, 1,690 k-points) to 3.6 min (56 atoms, 39 k-points, cell with vacuum) on 16 vCPUs (AMD EPYC), summing to 15 min.", "r²SCAN single point with band energies (42 atoms, 56 k-points, bands at 20 k-points, spin-polarised, cell with vacuum): 2.9 min on 16 vCPUs (AMD EPYC).", "Together these used 9.8 vCPU-hours.", "These runs were for 5 cuts of its faces together."]}}